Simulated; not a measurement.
{"formula": "Mg5Pt2Ag", "space_group": "Pbam", "property": "relaxed structure and formation energy", "method": {"name": "r²SCAN", "program": "our DFT code", "known_error": "On alloys and other crystals with few anions or none in our tests, it missed measured formation enthalpies by 0.05 eV per atom and volumes by 1.5% on average. Its competing phases and elements may have used any of our builds. Put on one zero, their energies agreed within 0.13 meV per atom in nine of ten, but about one magnetic run in fifty ended in another state."}, "notes": ["A learned potential took the relaxation's first steps, and DFT finished it. No distortion of lower symmetry was looked for, except any that an order of spins or orbitals brings, so the crystal may be unstable against one.", "The values with spin–orbit coupling rest on a further run, with no atom moved. All the others leave it out. In our tests on six compounds, our DFT code and VASP differed by 0.01 eV per atom on average in the coupling's effect on the formation energy.", "The hull is built from a list of measured and predicted phases of these elements, in the same method. Most of those were relaxed by a learned potential and then loosely by DFT, which in a few left the potential's cell as it was.", "In our tests the cohesive energies of 22 transition metals missed by 0.4 eV per atom on average, and a compound carries its elements' errors in proportion.", "The states at the Fermi level are averaged over about 0.1 eV.", "A label such as Mg1 counts that element's sites, in the structure's order.", "The formation energy is relative to hcp Mg, fcc Pt and fcc Ag.", "Our list of phases has no other structure of this formula, so none was compared."], "values": {"formation_energy_eV_per_atom": -0.532, "energy_above_hull_meV_per_atom": 75, "cohesive_energy_eV_per_atom": 3.38, "band_gap_eV": 0.0, "states_at_fermi_level_per_eV_per_atom": 0.28, "unenhanced_sommerfeld_coefficient_mJ_per_K2_per_mol_of_atoms": 0.66, "density_g_per_cm3": 7.49, "volume_Å3_per_atom": 17.16, "magnetic_order": "none", "formation_energy_with_spin_orbit_eV_per_atom": -0.507, "band_gap_with_spin_orbit_eV": 0.0, "states_at_fermi_level_with_spin_orbit_per_eV_per_atom": 0.28, "dimensions_of_bonding": 3, "is_polar": false, "nearest_neighbours_Å": {"Mg–Ag": 2.74, "Mg–Pt": 2.79}, "neighbours": {"Mg1": "2 Ag at 2.84 Å, 4 Pt at 2.85 Å and 6 Mg (2 at 2.95 and 4 at 3.02 Å) [cuboctahedron]", "Mg2": "1 Ag at 2.74 Å, 4 Pt (2 at 2.79 and 2 at 2.96 Å) and 7 Mg at 2.85 to 3.01 Å [cuboctahedron]", "Mg3": "2 Ag at 2.74 Å, 4 Pt at 2.79 to 2.92 Å and 6 Mg (2 at 3.00, 2 at 3.01 and 2 at 3.02 Å)", "Pt": "10 Mg at 2.79 to 2.96 Å and 2 Ag at 3.18 Å [cuboctahedron]", "Ag": "8 Mg (6 at 2.74 and 2 at 2.84 Å) and 4 Pt at 3.18 Å [distorted cuboctahedron]"}, "shortest_distances_of_other_pairs_Å": {"Pt–Pt": 3.76}, "lowest_mixture_of_other_formulas": [{"formula": "Mg2Pt", "space_group": "I4/mcm", "share_of_atoms": 0.75, "formation_energy_eV_per_atom": -0.739, "structure_is_from": "the Materials Project"}, {"formula": "MgAg", "space_group": "Pm-3m", "share_of_atoms": 0.25, "formation_energy_eV_per_atom": -0.211, "structure_is_from": "the Materials Project"}], "energy_above_that_mixture_meV_per_atom": 75}, "structure": {"cell": {"a": 5.683, "b": 11.257, "c": 4.292}, "sites": [["Mg", "2a", 0, 0, 0], ["Mg", "4g", 0.0738, 0.2598, 0], ["Mg", "4h", 0.2004, 0.613, 0.5], ["Pt", "4h", 0.1886, 0.8628, 0.5], ["Ag", "2c", 0, 0.5, 0]], "relaxed_in": "r²SCAN", "before_relaxation": {"source": "a calculated one from the Alexandria database", "space_group": "Pbam", "cell": {"a": 5.734, "b": 11.266, "c": 4.354}, "sites": [["Mg", "2a", 0, 0, 0], ["Mg", "4g", 0.0815, 0.2602, 0], ["Mg", "4h", 0.1966, 0.6129, 0.5], ["Pt", "4h", 0.1818, 0.8629, 0.5], ["Ag", "2c", 0, 0.5, 0]]}}, "notes_on_the_results": {"notes": ["No lower state came from starting with parallel spins."]}, "run_times": {"relaxation_and_ground_state": ["The learned potential PET-MAD, first guess at the structure, which DFT may not use (16 atoms): 13 s on 4 vCPUs (AMD EPYC).", "Our DFT code, r²SCAN single point, 2 runs (16 atoms): 18 s (126 k-points, light settings) and 31 s (32 k-points, spin-polarised) on 4 vCPUs (Intel Xeon).", "Our DFT code, r²SCAN single point, 3 runs (16 atoms): from 16 s to 17 s (both of those: 126 k-points, spin-polarised, light settings) on 16 vCPUs (Intel Xeon), summing to 49 s.", "Our DFT code, r²SCAN relaxation (16 atoms, 140 k-points, 4 steps): 11 s on 16 vCPUs (AMD EPYC).", "Our DFT code, r²SCAN single point with band energies (16 atoms, 180 k-points, bands at 177 k-points): 22 s on 16 vCPUs (Intel Xeon).", "Our DFT code, r²SCAN single point with density of states (16 atoms, 64 k-points, 512-point k-mesh for the density of states): 21 s on 16 vCPUs (Intel Xeon).", "Our DFT code, r²SCAN+SOC single point with density of states (16 atoms, 64 k-points, 512-point k-mesh for the density of states): 57 s on 16 vCPUs (Intel Xeon).", "Together these used 47 vCPU-minutes."]}}